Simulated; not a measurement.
{"material": "amorphous B₀.₆Ta₀.₄O₁.₉ on monolayer MoSe₂", "family": "amorphous insulators on monolayer channels", "design": {"channel": "MoSe2", "host": "B", "guest": "Ta", "share": 0.4, "nitrogen": 0}, "what": "one periodic stack of amorphous B₀.₆Ta₀.₄O₁.₉ and monolayer MoSe₂, with two interfaces", "formula": "Mo12Ta18B28H8O91Se24", "method": "A stack is periodic, with one perfect trigonal prismatic sheet of 12 formula units between the two faces of a film of the insulator. The film was melted and quenched alone by the learned potential PET-MAD, with every mass set to 25 u, and four hydrogens on each face, which extra anions balance (two H₂O in an oxide). Restraints kept it within 21 Å, the anions apart, and each hydrogen on an anion near its face. That potential, with D3's dispersion, laid the sheet on the film and set the stack's height. Then r²SCAN+rVV10 relaxed its atoms for up to about eight steps at Γ, and r²SCAN at one other k-point lined up the sheet and the film's middle by the potentials at their atoms. The insulator's edges are medians over 6 cells of the glass alone, which PET-MAD quenched and r²SCAN relaxed. They are from PBE0 with 1/ε∞ of exact exchange, in one snapshot of PET-MAD's zero-point and 300 K vibrations. The sheet is cut from the 2H crystal, as r²SCAN+rVV10 relaxes that. Its edges are the free sheet's in HSE06, each moved as spin–orbit coupling moves r²SCAN's. The code is our DFT code, but for the crystal, the spin–orbit shifts and the glass's ε∞, which are VASP's.", "check_against_measurements": {"summary": "This method failed its check, against 20 barriers for holes by photoemission on MoS₂ and WS₂ of one or more layers. A change of insulator was 1.31 eV off (root mean square), where 0.5 was allowed and predicting no change gives 1.28. The values were 1.0 eV off, and the worst, one each of TiO₂ and ZnO, 2.5 eV. Three changes of channel on silica were 0.95 eV off, against 0.57. Six conduction edges by internal photoemission were from 0.4 eV too low to 1.4 eV too high. These figures are from before hydrogen was tethered to the anions in the melt. The channel's gap, which the barrier for electrons subtracts, is unchecked, as are the density, the permittivity and the bonds.", "properties": {}}, "caveats": ["The barriers rest on the dipoles of the film's faces, which the potential and the assumed amount of hydrogen set, and the standard errors leave that out. The potential feels no long-range field, and nothing keeps a film unpolarised. So a stack's barriers are for the film's middle, between faces whose own can differ by 2 eV. An insulator that is grown on a sheet may meet it quite differently, and its screening of the sheet's gap isn't included.", "A stack has a gap if r²SCAN gives it over 0.3 eV at its one k-point. The others are averaged in, and the mean is unsound if they are the majority.", "By our own rule, a cell is partly crystallised if its cations' strongest Bragg peak is over half a perfect crystal's. Glassy ones have 0.15 to 0.4 of it, and some lie between.", "The hybrid's gaps of these glasses can miss those of real films by about 2 eV either way. Silica's is 9.9 eV against a measured 8.9 (Afanas'ev and Stesmans, 2000).", "The quick quench leaves defects in some films, such as molecules of water, or silicon with under four anions."], "this_stack": {"electron_barrier_ev": 0.595, "hole_barrier_ev": 4.369, "r2scan_gap_at_one_k_point_ev": 1.344}, "mean_of_all_stacks": {"electron_barrier_ev": 1.151, "hole_barrier_ev": 3.82, "percent_with_a_gap": 100.0}, "partly_crystallised": false, "strongest_bragg_peak_of_the_cations": 0.141, "closest_pair_across_without_hydrogen": {"atoms": "Se–B", "angstrom": 2.93}, "hydrogens_on_no_anion": 0, "quench_ps": 14.4, "structure_from_learned_potential": {"lattice_angstrom": [[11.46, 0.0, 0.0], [-5.73, 9.924, 0.0], [0.0, 0.0, 27.19]], "sites_fractional": [["Mo", 0.1593, 0.6669, 0.0573], ["Se", 0.8273, 0.3349, 0.9956], ["Se", 0.825, 0.3332, 0.1172], ["Mo", 0.3268, 0.001, 0.0567], ["Se", 0.9934, 0.6672, 0.9961], ["Se", 0.9929, 0.6671, 0.118], ["Mo", 0.1602, 0.1678, 0.0571], ["Se", 0.8273, 0.8334, 0.9961], ["Se", 0.8278, 0.835, 0.118], ["Mo", 0.3268, 0.5012, 0.0577], ["Se", 0.9942, 0.1677, 0.9959], ["Se", 0.9932, 0.1674, 0.1179], ["Mo", 0.4938, 0.8335, 0.057], ["Se", 0.1595, 0.4997, 0.997], ["Se", 0.1586, 0.5002, 0.1179], ["Mo", 0.4935, 0.335, 0.057], ["Se", 0.16, 0.0014, 0.9957], ["Se", 0.1607, 0.0009, 0.1177], ["Mo", 0.6609, 0.6676, 0.0576], ["Se", 0.3262, 0.3355, 0.9968], ["Se", 0.3271, 0.3345, 0.1185], ["Mo", 0.8278, 0.001, 0.0567], ["Se", 0.4946, 0.6667, 0.9968], ["Se", 0.4939, 0.6681, 0.1183], ["Mo", 0.6598, 0.168, 0.056], ["Se", 0.3268, 0.8334, 0.9963], ["Se", 0.3272, 0.8343, 0.1178], ["Mo", 0.8268, 0.501, 0.057], ["Se", 0.4925, 0.1684, 0.9955], ["Se", 0.4937, 0.168, 0.1172], ["Mo", 0.994, 0.8339, 0.057], ["Se", 0.6603, 0.5016, 0.9966], ["Se", 0.6601, 0.5005, 0.1182], ["Mo", 0.9924, 0.3334, 0.057], ["Se", 0.6604, 0.0, 0.9956], ["Se", 0.661, 0.0024, 0.1167], ["Ta", 0.7204, 0.6139, 0.5323], ["O", 0.4062, 0.047, 0.3811], ["O", 0.2048, 0.6057, 0.8263], ["O", 0.1567, 0.7907, 0.3506], ["Ta", 0.2362, 0.5822, 0.5702], ["O", 0.8536, 0.5898, 0.563], ["B", 0.241, 0.546, 0.3623], ["O", 0.6752, 0.6696, 0.803], ["O", 0.9284, 0.4052, 0.2323], ["O", 0.6078, 0.5188, 0.7207], ["O", 0.0051, 0.3171, 0.2955], ["O", 0.5593, 0.9045, 0.6767], ["O", 0.7291, 0.1895, 0.6113], ["O", 0.3463, 0.4274, 0.7306], ["O", 0.4975, 0.0253, 0.2246], ["B", 0.512, 0.1203, 0.3507], ["B", 0.8201, 0.9055, 0.581], ["Ta", 0.4495, 0.3268, 0.3046], ["O", 0.0965, 0.2239, 0.6768], ["O", 0.3805, 0.2743, 0.8943], ["O", 0.0155, 0.6443, 0.6919], ["O", 0.7681, 0.8488, 0.7236], ["O", 0.1512, 0.6952, 0.2693], ["O", 0.3267, 0.6231, 0.8982], ["Ta", 0.0666, 0.9504, 0.573], ["O", 0.3689, 0.7444, 0.289], ["O", 0.0755, 0.909, 0.507], ["B", 0.1555, 0.6627, 0.4726], ["B", 0.3612, 0.2395, 0.7897], ["B", 0.4731, 0.3639, 0.8633], ["O", 0.0987, 0.6133, 0.5963], ["B", 0.2978, 0.0638, 0.3861], ["B", 0.1449, 0.7871, 0.3001], ["O", 0.6036, 0.6928, 0.5247], ["Ta", 0.5002, 0.5633, 0.7722], ["Ta", 0.1159, 0.295, 0.4887], ["O", 0.442, 0.3969, 0.3716], ["B", 0.4616, 0.1377, 0.6427], ["O", 0.8816, 0.4295, 0.3136], ["O", 0.2414, 0.5135, 0.64], ["O", 0.7023, 0.896, 0.5946], ["O", 0.4648, 0.0317, 0.6209], ["O", 0.7776, 0.6191, 0.6527], ["O", 0.5217, 0.2511, 0.613], ["O", 0.0443, 0.8153, 0.6145], ["B", 0.2516, 0.6637, 0.2646], ["O", 0.9192, 0.3761, 0.8289], ["O", 0.411, 0.1456, 0.6867], ["O", 0.3624, 0.3506, 0.6251], ["Ta", 0.5985, 0.1787, 0.5598], ["O", 0.194, 0.7417, 0.4312], ["O", 0.5864, 0.2553, 0.3566], ["O", 0.0198, 0.1, 0.4762], ["O", 0.9052, 0.7003, 0.7527], ["O", 0.8276, 0.9718, 0.8203], ["Ta", 0.7509, 0.4355, 0.3514], ["Ta", 0.3892, 0.2803, 0.5621], ["O", 0.1151, 0.4089, 0.5418], ["O", 0.5997, 0.4473, 0.8795], ["O", 0.9386, 0.2851, 0.6548], ["B", 0.4324, 0.1115, 0.7327], ["O", 0.3701, 0.6256, 0.3812], ["B", 0.6961, 0.5722, 0.6877], ["Ta", 0.4659, 0.5448, 0.4066], ["B", 0.8755, 0.9749, 0.7162], ["O", 0.3966, 0.7615, 0.5936], ["B", 0.9052, 0.2551, 0.8172], ["O", 0.5313, 0.0605, 0.3098], ["O", 0.218, 0.4347, 0.3368], ["O", 0.13, 0.2105, 0.3141], ["O", 0.3068, 0.7514, 0.7574], ["B", 0.3101, 0.6018, 0.8488], ["O", 0.2402, 0.6742, 0.5088], ["O", 0.4482, 0.1824, 0.264], ["O", 0.3973, 0.5759, 0.8243], ["O", 0.6388, 0.4533, 0.3029], ["O", 0.8355, 0.8059, 0.5586], ["Ta", 0.2626, 0.3824, 0.6697], ["O", 0.2733, 0.1389, 0.3493], ["O", 0.8127, 0.6011, 0.3814], ["O", 0.236, 0.0975, 0.5862], ["O", 0.9826, 0.9972, 0.7451], ["O", 0.3883, 0.4003, 0.2642], ["B", 0.5402, 0.939, 0.224], ["O", 0.4431, 0.3693, 0.8125], ["O", 0.4356, 0.1889, 0.7711], ["B", 0.777, 0.6691, 0.4194], ["O", 0.2632, 0.2813, 0.5197], ["O", 0.0102, 0.2348, 0.8067], ["O", 0.227, 0.5551, 0.2364], ["B", 0.8358, 0.2961, 0.6338], ["O", 0.9343, 0.2772, 0.4713], ["O", 0.5821, 0.8585, 0.2213], ["O", 0.8479, 0.4199, 0.634], ["O", 0.6485, 0.6617, 0.4036], ["O", 0.0481, 0.0536, 0.3797], ["O", 0.946, 0.0174, 0.5903], ["O", 0.019, 0.5659, 0.4763], ["O", 0.1228, 0.8843, 0.2811], ["Ta", 0.0525, 0.0939, 0.8225], ["O", 0.7879, 0.3684, 0.4134], ["B", 0.9625, 0.1885, 0.6722], ["Ta", 0.4922, 0.8641, 0.741], ["O", 0.5777, 0.0136, 0.5427], ["O", 0.4458, 0.5222, 0.4735], ["B", 0.4766, 0.5909, 0.518], ["B", 0.7411, 0.0173, 0.8104], ["Ta", 0.8514, 0.8143, 0.7824], ["O", 0.7368, 0.3198, 0.5218], ["O", 0.1459, 0.5826, 0.3668], ["B", 0.4913, 0.0929, 0.2669], ["B", 0.0008, 0.6673, 0.7392], ["O", 0.5617, 0.4493, 0.5494], ["Ta", 0.0378, 0.9664, 0.4431], ["O", 0.7538, 0.5941, 0.4669], ["O", 0.0727, 0.6532, 0.7765], ["B", 0.1453, 0.1327, 0.3484], ["O", 0.612, 0.9267, 0.7937], ["B", 0.1669, 0.706, 0.3832], ["O", 0.4979, 0.695, 0.7361], ["Ta", 0.5499, 0.9153, 0.6068], ["O", 0.2018, 0.3873, 0.4359], ["O", 0.9932, 0.8976, 0.8281], ["O", 0.7735, 0.148, 0.8151], ["Ta", 0.8704, 0.3926, 0.4729], ["O", 0.3796, 0.5489, 0.552], ["B", 0.9438, 0.3863, 0.2804], ["B", 0.1151, 0.3218, 0.3161], ["O", 0.2277, 0.1753, 0.7911], ["B", 0.1965, 0.6706, 0.7849], ["O", 0.4611, 0.013, 0.7403], ["O", 0.2181, 0.0129, 0.4255], ["Ta", 0.9506, 0.6119, 0.6249], ["O", 0.4547, 0.1817, 0.5251], ["O", 0.1113, 0.1413, 0.8834], ["O", 0.8834, 0.807, 0.4272], ["O", 0.8635, 0.0664, 0.6874], ["H", 0.1172, 0.8809, 0.2458], ["H", 0.2934, 0.5267, 0.2392], ["H", 0.99, 0.3925, 0.2119], ["H", 0.4441, 0.7329, 0.2803], ["H", 0.0114, 0.4487, 0.8289], ["H", 0.2819, 0.2285, 0.8876], ["H", 0.2596, 0.6405, 0.912], ["H", 0.6616, 0.5045, 0.8546]]}, "structure_after_r2scan": {"lattice_angstrom": [[11.46, 0.0, 0.0], [-5.73, 9.924, 0.0], [0.0, 0.0, 27.19]], "sites_fractional": [["Mo", 0.1192, 0.6629, 0.0626], ["Se", 0.7854, 0.3293, 0.0006], ["Se", 0.7848, 0.3276, 0.1231], ["Mo", 0.2867, 0.9957, 0.0625], ["Se", 0.9528, 0.6625, 0.0014], ["Se", 0.9526, 0.6623, 0.1239], ["Mo", 0.1199, 0.1629, 0.0622], ["Se", 0.7867, 0.8283, 0.0012], ["Se", 0.787, 0.8296, 0.1238], ["Mo", 0.2869, 0.4954, 0.0623], ["Se", 0.9533, 0.1618, 0.0007], ["Se", 0.9529, 0.1625, 0.1233], ["Mo", 0.4525, 0.828, 0.0625], ["Se", 0.1192, 0.4959, 0.0015], ["Se", 0.1183, 0.494, 0.1226], ["Mo", 0.4523, 0.3288, 0.0623], ["Se", 0.1198, 0.9956, 0.0014], ["Se", 0.1201, 0.9962, 0.1236], ["Mo", 0.6203, 0.6626, 0.0629], ["Se", 0.2861, 0.3293, 0.0009], ["Se", 0.2863, 0.329, 0.1236], ["Mo", 0.7874, 0.9956, 0.0621], ["Se", 0.4544, 0.6624, 0.0016], ["Se", 0.453, 0.6618, 0.1238], ["Mo", 0.6189, 0.1628, 0.0617], ["Se", 0.2863, 0.8287, 0.0014], ["Se", 0.2865, 0.829, 0.1239], ["Mo", 0.7864, 0.4955, 0.0626], ["Se", 0.4519, 0.1623, 0.0009], ["Se", 0.4531, 0.1629, 0.1233], ["Mo", 0.9531, 0.829, 0.0626], ["Se", 0.6198, 0.4959, 0.0017], ["Se", 0.6193, 0.495, 0.1238], ["Mo", 0.9511, 0.3274, 0.0618], ["Se", 0.6193, 0.9949, 0.0011], ["Se", 0.6206, 0.9968, 0.1222], ["Ta", 0.7361, 0.6115, 0.5303], ["O", 0.4054, 0.0579, 0.3741], ["O", 0.2036, 0.599, 0.8243], ["O", 0.153, 0.797, 0.3564], ["Ta", 0.2595, 0.5826, 0.5702], ["O", 0.8655, 0.5748, 0.5584], ["B", 0.248, 0.5553, 0.3569], ["O", 0.6766, 0.6603, 0.8], ["O", 0.9459, 0.4502, 0.2298], ["O", 0.6161, 0.5232, 0.7147], ["O", 0.0121, 0.3329, 0.2855], ["O", 0.5726, 0.9076, 0.6773], ["O", 0.7412, 0.1739, 0.6102], ["O", 0.3557, 0.4149, 0.727], ["O", 0.5423, 0.0521, 0.2293], ["B", 0.5292, 0.1385, 0.3539], ["B", 0.8363, 0.8976, 0.5835], ["Ta", 0.4513, 0.3246, 0.3046], ["O", 0.1103, 0.2101, 0.6718], ["O", 0.3843, 0.2748, 0.8942], ["O", 0.0196, 0.6334, 0.6884], ["O", 0.7741, 0.8442, 0.7214], ["O", 0.1546, 0.7235, 0.2723], ["O", 0.3041, 0.5664, 0.8951], ["Ta", 0.0809, 0.9404, 0.5688], ["O", 0.3744, 0.7794, 0.2925], ["O", 0.0743, 0.9022, 0.5018], ["B", 0.1828, 0.6728, 0.4746], ["B", 0.3706, 0.2379, 0.7901], ["B", 0.4697, 0.3742, 0.8646], ["O", 0.1063, 0.5907, 0.5944], ["B", 0.2958, 0.0709, 0.381], ["B", 0.1353, 0.8002, 0.3061], ["O", 0.6219, 0.6916, 0.5235], ["Ta", 0.503, 0.5579, 0.7682], ["Ta", 0.1509, 0.3037, 0.4804], ["O", 0.4524, 0.4004, 0.3701], ["B", 0.4852, 0.1387, 0.6388], ["O", 0.8905, 0.439, 0.3127], ["O", 0.2528, 0.4996, 0.6377], ["O", 0.7192, 0.8892, 0.5972], ["O", 0.4801, 0.0286, 0.6169], ["O", 0.787, 0.6101, 0.6465], ["O", 0.5464, 0.2493, 0.6077], ["O", 0.063, 0.8009, 0.6074], ["B", 0.2604, 0.7009, 0.2659], ["O", 0.9268, 0.3657, 0.8283], ["O", 0.439, 0.1505, 0.683], ["O", 0.376, 0.3363, 0.6201], ["Ta", 0.6196, 0.1695, 0.5551], ["O", 0.2206, 0.748, 0.4324], ["O", 0.6019, 0.268, 0.3686], ["O", 0.0378, 0.1096, 0.4764], ["O", 0.9052, 0.6903, 0.7471], ["O", 0.8342, 0.9589, 0.8192], ["Ta", 0.7593, 0.4427, 0.351], ["Ta", 0.4095, 0.2723, 0.5572], ["O", 0.1507, 0.4156, 0.5332], ["O", 0.5826, 0.4791, 0.883], ["O", 0.9567, 0.2774, 0.6492], ["B", 0.4522, 0.117, 0.7305], ["O", 0.3767, 0.6282, 0.3765], ["B", 0.7056, 0.5703, 0.682], ["Ta", 0.4535, 0.5364, 0.4076], ["B", 0.8845, 0.9694, 0.7149], ["O", 0.4102, 0.7604, 0.5963], ["B", 0.9134, 0.2437, 0.8187], ["O", 0.5722, 0.0908, 0.3152], ["O", 0.2196, 0.4448, 0.3301], ["O", 0.121, 0.2161, 0.3115], ["O", 0.3162, 0.7545, 0.7588], ["B", 0.302, 0.58, 0.8459], ["O", 0.2695, 0.6839, 0.5104], ["O", 0.4525, 0.1743, 0.2698], ["O", 0.3966, 0.5719, 0.8181], ["O", 0.6423, 0.441, 0.3005], ["O", 0.8488, 0.7955, 0.5614], ["Ta", 0.2767, 0.3684, 0.6653], ["O", 0.2692, 0.1483, 0.3462], ["O", 0.8079, 0.609, 0.3777], ["O", 0.2526, 0.0879, 0.5787], ["O", 0.9909, 0.9877, 0.7433], ["O", 0.3871, 0.3922, 0.2633], ["B", 0.5768, 0.9585, 0.2286], ["O", 0.4491, 0.3684, 0.812], ["O", 0.4455, 0.1937, 0.767], ["B", 0.7745, 0.6729, 0.4178], ["O", 0.2912, 0.2834, 0.5133], ["O", 0.0181, 0.2222, 0.8096], ["O", 0.2423, 0.5999, 0.2348], ["B", 0.849, 0.2839, 0.6307], ["O", 0.9826, 0.3046, 0.4572], ["O", 0.5983, 0.8645, 0.2328], ["O", 0.8571, 0.4064, 0.6304], ["O", 0.6386, 0.6521, 0.4084], ["O", 0.0468, 0.0646, 0.3786], ["O", 0.9639, 0.0089, 0.5909], ["O", 0.0462, 0.5798, 0.48], ["O", 0.0943, 0.8878, 0.2917], ["Ta", 0.0595, 0.0793, 0.8234], ["O", 0.8225, 0.3976, 0.4138], ["B", 0.9781, 0.1804, 0.6685], ["Ta", 0.5005, 0.8628, 0.7414], ["O", 0.595, 0.0012, 0.5411], ["O", 0.4334, 0.5409, 0.476], ["B", 0.4901, 0.5976, 0.5201], ["B", 0.7484, 0.0063, 0.811], ["Ta", 0.8549, 0.8041, 0.7798], ["O", 0.7673, 0.302, 0.5182], ["O", 0.1549, 0.593, 0.3655], ["B", 0.5207, 0.1064, 0.2718], ["B", 0.0048, 0.6614, 0.7355], ["O", 0.5754, 0.443, 0.543], ["Ta", 0.0376, 0.9693, 0.4393], ["O", 0.7726, 0.6034, 0.4649], ["O", 0.0802, 0.6561, 0.7731], ["B", 0.1412, 0.1428, 0.3459], ["O", 0.6191, 0.9165, 0.794], ["B", 0.1781, 0.7145, 0.3849], ["O", 0.5007, 0.6905, 0.7318], ["Ta", 0.5683, 0.9138, 0.6076], ["O", 0.2436, 0.3768, 0.4245], ["O", 0.9986, 0.8821, 0.8243], ["O", 0.7813, 0.1366, 0.8167], ["Ta", 0.9039, 0.4039, 0.4712], ["O", 0.4093, 0.553, 0.5601], ["B", 0.9548, 0.4101, 0.2753], ["B", 0.1151, 0.3325, 0.3094], ["O", 0.2371, 0.1656, 0.794], ["B", 0.2016, 0.67, 0.784], ["O", 0.4804, 0.0188, 0.7408], ["O", 0.2159, 0.0137, 0.4204], ["Ta", 0.9605, 0.5987, 0.6209], ["O", 0.4785, 0.1758, 0.5201], ["O", 0.1098, 0.1161, 0.8846], ["O", 0.8778, 0.8146, 0.4238], ["O", 0.876, 0.0646, 0.6871], ["H", 0.089, 0.8913, 0.2565], ["H", 0.3158, 0.5814, 0.2337], ["H", 0.0065, 0.4439, 0.2066], ["H", 0.4548, 0.7792, 0.2811], ["H", 0.0186, 0.4394, 0.83], ["H", 0.2871, 0.2172, 0.8879], ["H", 0.2378, 0.5791, 0.9124], ["H", 0.643, 0.5422, 0.8589]]}, "definitions": "The barrier for holes is the channel's valence edge less the insulator's, and that for electrons is the insulator's conduction edge less the channel's. By our own rule, the glass's valence edge passes over one filled level for every 20 anions, which in oxides usually puts it 0.2 to 0.7 eV under the highest, and with nitrogen can put it further. Its conduction edge passes over up to as many empty levels that are spread over fewer than ten atoms.", "run_times": ["r²SCAN and HSE06 on the channel in our DFT code, 2 runs (3 to 12 atoms): 10 to 58 s each on 16 vCPUs (AMD EPYC).", "melt, quench and vibrations of the glass with PET-MAD, 6 runs (116 atoms): 1,143 to 2,749 s each on 4 vCPUs (AMD EPYC, Intel Xeon).", "r²SCAN relaxation of the glass in our DFT code, 6 runs (116 atoms): 215 to 746 s each on 16 vCPUs (AMD EPYC, Intel Xeon).", "levels of the glass in our DFT code, once with HSE06 and twice with dielectric-dependent PBE0, 6 runs (116 atoms): 225 to 488 s each on 16 vCPUs (AMD EPYC, Intel Xeon).", "melt and quench of the film with PET-MAD, 16 runs (145 atoms): 2,550 to 3,404 s each on 4 vCPUs (AMD EPYC).", "relaxation of the sheet on the film with PET-MAD and D3, 16 runs (181 atoms): 403 to 692 s each on 4 vCPUs (AMD EPYC).", "r²SCAN+rVV10 relaxation of the stack in our DFT code, 16 runs (181 atoms): 81 to 337 s each on 16 vCPUs (AMD EPYC, Intel Xeon)."]}